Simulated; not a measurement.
{"material": "amorphous SiO₂/largely crystalline HfO₂ with an oxide layer of 75% Y and 25% Sr", "family": "dipole layers between amorphous silica and largely crystalline hafnia", "design": {"dopant": "Sr", "codopant": "Y", "share": 75}, "added_cations_1e14_per_cm2": {"Sr": 1.81, "Y": 5.44}, "method": "Learned potentials made this structure. NEP89 quenched the two films, and PET-MAD relaxed them, and then, with every mass set to 25 u, melted the middle of the stack at 5000 K, held it at 3200 K for 4.5 ps, cooled it to 1400 K in 9 ps and then to 100 K, and relaxed it. r²SCAN at 500 eV (PAW, Γ point, dipole correction) then relaxed it for up to 12 steps, towards 0.12 eV/Å. Atoms tagged 0 stayed where the potentials put them, and those tagged 2 moved as one body. The undoped stacks' and crystalline oxides' values were calculated beforehand in the DFT code, with the same PAW files. A threshold shift is the vacuum step of a blank, which is the same stack with a layer of HfO₂, less this stack's.", "check_against_measurements": "This method missed its check: for six elements, differences between mean shifts were 0.32 V off, where 0.25 was allowed and predicting no change gives 0.44. That supports a large change's direction, and not its size. The other quantities are unchecked. Measured with Sr alone, in other stacks: the most negative of five caps of unknown dose (Kirsch et al., Applied Physics Letters, 2008), whose shifts were 0.25 to 0.6 V in size (Sivasubramani et al., VLSI Symposium 2007). Measured with Y alone, in other stacks: −0.14 V for 0.1 nm of its oxide, and −0.22 V for 0.7 nm (Zheng et al., IEEE Transactions on Electron Devices, 2022).", "limits": "There is no silicon channel, gate metal or fixed charge, and the layer was put at the interface by hand. The potentials have no explicit long-range electrostatics. PET-MAD's energies favour large dipoles more than r²SCAN's do, so it probably exaggerates differences between layers. The slab's free faces can set its gap. The melt's height is fixed by an assumed volume for each oxide, which the added thickness mostly repeats.", "note": "This is one small glass. Its step scatters from glass to glass by 0.6 to 1.2 V, depending on the layer, so only the mean of many is a prediction. A state's shares are as the DFT code divides it among the atoms, and another division would give other shares.", "zero_of_the_shifts": "The blank only adds HfO₂ to HfO₂, which should shift nothing, yet its vacuum step lies 0.26 ± 0.05 V from that of the stack with no layer, for an unknown cause. So the zero of these shifts is unsure by about that much, and those from the blank were mostly more negative than the measured ones.", "threshold_shift_of_all_cells_V": {"mean": -0.587, "standard_error": 0.08, "cells": 128, "mean_from_the_stack_with_no_layer": -0.322}, "r2SCAN": {"vacuum_step_hafnia_less_silica_eV": -2.038, "slab_gap_eV": 3.15, "highest_filled_state_shares": {"O": 0.94, "Si": 0.04, "Hf": 0.0, "Sr": 0.02, "Y": 0.0}, "lowest_empty_state_shares": {"O": 0.4, "Si": 0.0, "Hf": 0.58, "Sr": 0.0, "Y": 0.02}, "threshold_shift_V": 0.348, "largest_force_left_eV_per_angstrom": 0.066, "dopants": {"Sr": {"effective_coordination_number": 5.23, "oxygen_bond_angstrom": 2.505, "share_of_its_oxygens_on_Si": 0.7, "share_of_its_oxygens_on_Hf": 0.4}, "Y": {"effective_coordination_number": 5.08, "oxygen_bond_angstrom": 2.261, "share_of_its_oxygens_on_Si": 0.42, "share_of_its_oxygens_on_Hf": 0.65}}, "Si_O_Si_bridges": 40, "oxygens_on_one_Si": 16, "O_O_bonds": 0}, "structure_from_the_learned_potentials": {"cell_angstrom": [10.5, 10.5, 29.0], "elements": "O O O O O O O O O Si O O Si Si O Si Si Si O O O O O O O Si O O O O O Si O O O O O O O O O O Si Si Si O Si O O O Si O O O Si Si O O Si Si Si O Si O Si Si O O Si O Si Si O Hf O O O O O O O Hf Hf O O O Hf Hf O Hf O O O Hf Hf O Hf O O O Hf O O O O O O Hf O O O O Hf O O Hf O Hf Hf O O O O Hf O Hf O O O O O Hf O Hf Hf O Hf Hf O Hf O Hf O O O O Sr O O O Y Y Y O Y O O O O O Y Y Sr", "tags": "1001000100101011101011011101100011011110001100100000001011101111101100002221211212211121211222111111121212112122211111221221121112222212212221221111111111111111111", "positions_angstrom": [[2.4, 4.277, 11.798], [7.977, 2.748, 6.778], [0.426, 9.484, 7.36], [4.341, 1.107, 16.435], [2.584, 2.646, 5.651], [4.185, 0.449, 6.112], [9.515, 9.741, 5.174], [1.627, 5.806, 9.786], [2.039, 4.202, 7.677], [7.746, 1.691, 7.974], [0.302, 9.334, 12.138], [6.371, 1.012, 7.517], [2.525, 1.0, 9.38], [0.568, 9.525, 5.734], [4.662, 5.118, 13.22], [5.301, 5.011, 9.592], [1.878, 5.801, 11.382], [9.56, 9.828, 8.148], [6.768, 0.068, 9.961], [1.297, 8.131, 5.237], [8.426, 6.061, 10.063], [3.991, 0.364, 9.659], [8.597, 4.931, 5.537], [0.644, 6.063, 12.322], [7.707, 2.303, 9.487], [3.429, 3.144, 11.231], [0.085, 3.268, 6.149], [9.94, 3.34, 15.286], [9.104, 8.393, 16.799], [8.351, 9.051, 7.393], [9.152, 0.88, 7.978], [5.559, 10.349, 6.77], [2.554, 2.438, 10.093], [7.829, 4.364, 13.973], [2.138, 6.81, 7.412], [1.302, 0.232, 10.114], [9.725, 9.26, 9.663], [7.168, 1.752, 12.085], [5.56, 6.028, 10.85], [9.245, 4.48, 8.121], [2.243, 1.184, 7.803], [7.773, 6.522, 7.488], [8.687, 7.335, 15.642], [5.87, 8.984, 12.363], [9.147, 3.828, 6.612], [1.614, 5.299, 5.354], [4.661, 6.356, 12.2], [8.038, 7.598, 5.151], [1.598, 0.23, 5.401], [6.657, 4.666, 8.747], [1.607, 3.85, 6.159], [4.051, 5.562, 8.67], [10.165, 6.702, 6.517], [6.602, 9.758, 5.63], [7.723, 1.203, 10.679], [1.216, 6.734, 6.077], [3.928, 2.308, 12.508], [9.518, 7.606, 14.324], [5.305, 9.905, 9.571], [2.69, 1.112, 6.234], [8.558, 4.208, 15.37], [3.153, 6.764, 11.73], [10.455, 10.17, 10.823], [5.178, 8.93, 10.861], [5.96, 7.727, 16.493], [8.066, 5.465, 8.668], [4.81, 3.684, 10.494], [9.261, 0.774, 11.11], [8.619, 6.443, 6.115], [5.19, 9.317, 8.002], [2.451, 5.576, 8.425], [8.099, 9.102, 5.781], [5.523, 3.966, 22.032], [4.053, 7.466, 23.419], [2.758, 2.22, 23.794], [2.887, 3.882, 19.077], [5.2, 9.216, 23.844], [6.38, 5.383, 20.079], [4.482, 8.178, 16.002], [8.053, 3.968, 21.842], [10.085, 0.313, 14.764], [6.64, 5.716, 22.322], [1.389, 2.219, 22.319], [1.367, 0.099, 17.54], [1.037, 3.052, 17.629], [5.193, 3.4, 17.931], [1.39, 9.218, 22.317], [3.226, 9.94, 17.215], [10.451, 2.216, 23.846], [5.16, 0.416, 19.761], [6.335, 9.238, 20.267], [2.759, 9.221, 23.792], [2.757, 5.722, 23.793], [4.053, 0.466, 23.422], [0.822, 3.972, 19.391], [0.772, 2.123, 20.192], [4.733, 4.085, 19.858], [5.909, 2.145, 14.643], [9.625, 4.984, 19.078], [3.11, 4.672, 16.261], [8.14, 9.955, 17.749], [2.803, 7.468, 21.834], [1.28, 5.984, 20.141], [5.198, 5.716, 23.844], [1.302, 9.08, 20.141], [8.008, 5.719, 23.798], [5.57, 2.292, 20.357], [6.27, 1.94, 16.647], [0.273, 3.969, 22.032], [6.579, 0.795, 18.388], [0.274, 7.468, 22.031], [10.452, 9.218, 23.844], [9.304, 7.468, 23.424], [6.382, 8.804, 17.621], [7.654, 3.49, 16.562], [5.87, 7.468, 19.355], [1.856, 6.927, 14.859], [0.256, 1.593, 16.123], [4.052, 3.965, 23.422], [8.053, 0.468, 21.84], [9.315, 9.521, 19.405], [8.009, 2.22, 23.799], [8.055, 7.467, 21.84], [3.097, 2.914, 17.235], [2.211, 7.649, 17.67], [6.641, 2.218, 22.324], [4.1, 8.902, 19.016], [9.564, 1.012, 17.795], [4.154, 6.243, 19.687], [2.803, 0.468, 21.836], [5.525, 0.468, 22.032], [9.306, 0.466, 23.423], [0.274, 0.468, 22.028], [1.388, 5.719, 22.318], [3.115, 6.659, 16.219], [5.2, 2.217, 23.849], [6.641, 9.217, 22.322], [0.372, 0.305, 19.301], [5.527, 7.467, 22.031], [9.303, 3.967, 23.426], [8.009, 9.22, 23.797], [2.645, 7.521, 19.649], [2.801, 3.968, 21.838], [10.45, 5.718, 23.847], [3.546, 0.94, 18.706], [2.579, 9.879, 15.25], [9.073, 7.246, 11.833], [7.487, 9.147, 12.432], [2.112, 2.194, 15.451], [5.733, 6.389, 17.404], [3.878, 0.95, 14.258], [7.653, 5.036, 18.249], [0.802, 8.896, 14.23], [7.501, 0.43, 16.012], [9.658, 7.34, 19.917], [5.377, 7.573, 12.976], [7.827, 7.105, 18.959], [5.412, 10.179, 13.363], [7.077, 7.565, 15.352], [8.799, 5.718, 16.126], [6.077, 3.516, 12.956], [7.719, 0.356, 13.809], [1.47, 4.523, 14.193]]}, "structure_after_r2SCAN": {"cell_angstrom": [10.5, 10.5, 29.0], "elements": "O O O O O O O O O Si O O Si Si O Si Si Si O O O O O O O Si O O O O O Si O O O O O O O O O O Si Si Si O Si O O O Si O O O Si Si O O Si Si Si O Si O Si Si O O Si O Si Si O Hf O O O O O O O Hf Hf O O O Hf Hf O Hf O O O Hf Hf O Hf O O O Hf O O O O O O Hf O O O O Hf O O Hf O Hf Hf O O O O Hf O Hf O O O O O Hf O Hf Hf O Hf Hf O Hf O Hf O O O O Sr O O O Y Y Y O Y O O O O O Y Y Sr", "tags": "1001000100101011101011011101100011011110001100100000001011101111101100002221211212211121211222111111121212112122211111221221121112222212212221221111111111111111111", "positions_angstrom": [[2.35, 4.325, 11.744], [7.977, 2.748, 6.778], [0.426, 9.484, 7.36], [4.183, 1.117, 16.301], [2.584, 2.646, 5.651], [4.185, 0.449, 6.112], [9.515, 9.741, 5.174], [1.588, 5.83, 9.749], [2.039, 4.202, 7.677], [7.746, 1.691, 7.974], [0.254, 9.332, 12.104], [6.371, 1.012, 7.517], [2.511, 1.015, 9.374], [0.568, 9.525, 5.734], [4.56, 5.146, 13.206], [5.302, 5.018, 9.584], [1.833, 5.851, 11.339], [9.56, 9.828, 8.148], [6.737, 0.083, 9.968], [1.297, 8.131, 5.237], [8.42, 6.048, 10.065], [3.981, 0.393, 9.672], [8.597, 4.931, 5.537], [0.592, 6.116, 12.267], [7.696, 2.317, 9.475], [3.361, 3.187, 11.171], [0.085, 3.268, 6.149], [9.763, 3.35, 15.164], [8.932, 8.403, 16.737], [8.351, 9.051, 7.393], [9.152, 0.88, 7.978], [5.559, 10.349, 6.77], [2.498, 2.478, 10.035], [7.694, 4.441, 13.858], [2.138, 6.81, 7.412], [1.293, 0.256, 10.128], [9.717, 9.263, 9.658], [7.142, 1.791, 12.058], [5.548, 6.009, 10.866], [9.245, 4.48, 8.121], [2.243, 1.184, 7.803], [7.773, 6.522, 7.488], [8.536, 7.354, 15.563], [5.809, 8.989, 12.32], [9.147, 3.828, 6.612], [1.614, 5.299, 5.354], [4.603, 6.373, 12.178], [8.038, 7.598, 5.151], [1.598, 0.23, 5.401], [6.657, 4.666, 8.747], [1.607, 3.85, 6.159], [4.051, 5.562, 8.67], [10.165, 6.702, 6.517], [6.602, 9.758, 5.63], [7.698, 1.221, 10.664], [1.216, 6.734, 6.077], [3.837, 2.34, 12.439], [9.417, 7.595, 14.274], [5.282, 9.913, 9.559], [2.69, 1.112, 6.234], [8.399, 4.238, 15.258], [3.12, 6.802, 11.659], [10.433, 10.192, 10.804], [5.155, 8.892, 10.806], [5.776, 7.804, 16.321], [8.066, 5.465, 8.668], [4.773, 3.692, 10.469], [9.233, 0.782, 11.094], [8.619, 6.443, 6.115], [5.19, 9.317, 8.002], [2.451, 5.576, 8.425], [8.099, 9.102, 5.781], [5.271, 3.991, 21.847], [3.802, 7.492, 23.234], [2.506, 2.245, 23.609], [2.673, 3.914, 18.914], [4.948, 9.241, 23.66], [6.146, 5.428, 19.918], [4.311, 8.274, 15.819], [7.801, 3.993, 21.657], [9.907, 0.313, 14.644], [6.388, 5.741, 22.138], [1.137, 2.244, 22.134], [1.178, 0.106, 17.384], [0.835, 3.065, 17.473], [5.017, 3.435, 17.787], [1.138, 9.243, 22.132], [3.048, 9.968, 17.041], [10.199, 2.241, 23.661], [4.949, 0.448, 19.593], [6.117, 9.264, 20.089], [2.507, 9.246, 23.607], [2.505, 5.747, 23.608], [3.801, 0.491, 23.237], [0.608, 3.998, 19.213], [0.567, 2.154, 20.021], [4.511, 4.119, 19.678], [5.764, 2.192, 14.537], [9.398, 4.992, 18.916], [2.951, 4.659, 16.125], [7.937, 9.991, 17.651], [2.551, 7.493, 21.65], [1.049, 6.014, 19.954], [4.946, 5.741, 23.66], [1.084, 9.093, 19.96], [7.756, 5.744, 23.614], [5.352, 2.32, 20.188], [6.096, 1.968, 16.508], [0.021, 3.994, 21.848], [6.392, 0.836, 18.267], [0.022, 7.494, 21.847], [10.2, 9.243, 23.66], [9.052, 7.493, 23.24], [6.18, 8.852, 17.476], [7.481, 3.517, 16.431], [5.641, 7.497, 19.185], [1.812, 6.922, 14.729], [0.09, 1.597, 15.989], [3.8, 3.991, 23.238], [7.802, 0.493, 21.655], [9.108, 9.563, 19.294], [7.758, 2.245, 23.615], [7.803, 7.492, 21.656], [2.906, 2.915, 17.093], [2.046, 7.624, 17.479], [6.389, 2.243, 22.14], [3.882, 8.935, 18.858], [9.384, 1.036, 17.666], [3.924, 6.266, 19.517], [2.551, 0.493, 21.651], [5.273, 0.493, 21.848], [9.054, 0.492, 23.238], [0.023, 0.493, 21.844], [1.136, 5.745, 22.134], [3.056, 6.64, 16.089], [4.948, 2.242, 23.664], [6.389, 9.243, 22.137], [0.176, 0.339, 19.139], [5.275, 7.492, 21.846], [9.051, 3.992, 23.241], [7.757, 9.245, 23.612], [2.42, 7.544, 19.457], [2.549, 3.993, 21.653], [10.198, 5.743, 23.662], [3.336, 0.983, 18.544], [2.414, 9.932, 15.099], [9.021, 7.306, 11.778], [7.422, 9.153, 12.409], [1.939, 2.197, 15.325], [5.462, 6.453, 17.206], [3.775, 0.957, 14.122], [7.428, 5.052, 18.101], [0.708, 8.862, 14.165], [7.342, 0.465, 15.912], [9.442, 7.373, 19.706], [5.307, 7.593, 12.954], [7.59, 7.126, 18.782], [5.319, 10.208, 13.262], [6.939, 7.61, 15.235], [8.62, 5.738, 16.041], [5.974, 3.549, 12.859], [7.678, 0.375, 13.74], [1.32, 4.528, 14.091]]}, "run_times": ["melt and quench of 2 cells with the learned potential PET-MAD, 64 runs (163 atoms): 2,223 to 6,086 s each on 4 vCPUs (AMD EPYC, Intel Xeon).", "r²SCAN relaxation, 128 runs (163 atoms): 107 to 1,267 s each on 16 vCPUs (AMD EPYC, Intel Xeon).", "HSE06 single point, 4 runs (163 atoms): 440 to 743 s each on 16 vCPUs (AMD EPYC)."]}